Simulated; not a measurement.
{"formula": "LaPdGe2", "space_group": "Cmcm", "property": "surface energy and work function", "of": {"face": "(1 3 1)", "termination": "Pd, with Ge at 0.40 Å beneath it as cut"}, "method": {"name": "r²SCAN on a slab", "program": "dft", "known_error": "In our r²SCAN tests, work functions were 0.2 eV too low on average and up to 0.7 (37 faces of 16 crystals), and five elements' mean surface energies within 21% of measurement; compounds' are untested."}, "notes": ["The surface stress is rough: in our test on one face of a metal, it went from 0.8 to 1.9 N/m with the mesh and the thickness.", "The cut breaks 16.2 La–Ge (3.31 to 3.36 Å), 6.5 La–Pd (3.35 Å), 6.5 Pd–Ge (2.53 to 2.54 Å) and 1.6 Ge–Ge (2.55 Å) bonds per nm², for the two new faces together.", "The slab is bare and stoichiometric. A learned potential (PET-OMat) chose its cut and starting positions, from which r²SCAN relaxed it. A reconstruction may have been missed, and no other thickness was tried."], "caution": "The crystal's structure or ground state is in some doubt; see the notes after the results.", "values": {"surface_energy_J_per_m2": 0.94, "work_function_eV": 3.85, "tensile_surface_stress_averaged_over_directions_N_per_m": 1.3, "outer_atoms_move_out_from_slab_middle_A": {"Pd": -0.47}}, "structure": {"cell": {"a": 4.408, "b": 17.434, "c": 4.407}, "sites": [["La", "4c", 0, 0.1082, 0.25], ["Pd", "4c", 0, 0.3217, 0.25], ["Ge", "4c", 0, 0.4635, 0.25], ["Ge", "4c", 0, 0.7496, 0.25]], "relaxed_in": "r²SCAN", "starting_structure": "a calculated one from the Open Quantum Materials Database", "slab": {"atoms": 32, "thickness_A": 11.0, "surface_cell": {"a": 6.23, "b": 10.01, "gamma": 98.9}}}, "ground_state": {"method": "r²SCAN", "program": "dft", "energy_above_hull_meV_per_atom": 0, "magnetic_order": "none"}, "notes_on_the_results": {"notes": ["The remaining notes are on the crystal's structure and ground state.", "Learned potentials relaxed some other structures of this formula and put them higher, and DFT didn't calculate them, so one may still be lower."]}, "run_times": {"this_property": ["The learned potential PET-OMat, first guess at the structure, which DFT may not use (8 atoms): 8 s on 4 vCPUs (AMD EPYC).", "The learned potential PET-OMat, screening and relaxations of candidate slabs, 3 runs (at most 112 atoms): from 28 s (1 face) to 3.0 min (13 faces) on 16 vCPUs (Intel Xeon), summing to 4.0 min.", "r²SCAN relaxation in a fixed cell, 4 runs (cell with vacuum): from 29 s (16 atoms, 81 k-points, 5 steps) to 67 s (32 atoms, 24 k-points, 6 steps) on 16 vCPUs (AMD EPYC), summing to 3.3 min.", "r²SCAN single point, 8 runs: from 19 s (8 atoms, 1,365 k-points) to 60 s (24 atoms, 91 k-points, cell with vacuum) on 16 vCPUs (AMD EPYC), summing to 5.3 min.", "Together these used 3.4 vCPU-hours.", "These runs were for 4 cuts of its faces together."]}}